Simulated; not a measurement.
{"material": "amorphous Zr₀.₇Ti₀.₃O₁.₄₅N₀.₃₆ on 4H-SiC", "family": "amorphous insulators on GaN and silicon carbide", "design": {"channel": "4H-SiC", "host": "Zr", "guest": "Ti", "share": 0.3, "nitrogen": 0.2}, "what": "one periodic stack of amorphous Zr₀.₇Ti₀.₃O₁.₄₅N₀.₃₆ and 4H-SiC(0001), with two interfaces", "formula": "Ti10Zr23C120H24N14O57Si120", "method": "Quenched from the melt with the learned potential PET-MAD, and partly relaxed in r²SCAN with the channel's inner planes held. The barriers use this stack's line-up, HSE06 edges for the channel, and dielectric-dependent PBE0 edges for the vibrating glass. The channel is two mirrored halves, whose backs are capped with hydrogen and face each other across a gap.", "check_against_measurements": {"summary": "Barriers for holes were compared with 18 photoemission values from three groups, mostly of simple oxides on GaN. A change of insulator within one group's values was 0.63 eV off, against 1.03 eV for predicting no change, but among the metal oxides alone it was hardly better than predicting no change. Barriers for electrons failed the same check (1.6 eV off, no better than no change), and oxynitrides, the interface's own dipole and the other properties are unchecked.", "properties": {"barrier for holes": {"bar": "missed, with an error in a change of 0.63 eV, where 0.5 was allowed and predicting no change gives 1.03", "least_change_taken_as_resolved": "0.65 eV"}}, "failed": {"barrier for electrons": "an error in a change of 1.63 eV, against a bar of 0.50 and 1.60 for predicting no change"}}, "known_limit": "Against 12 measured cases on GaN and SiC, ten of this method's conduction edges were within about 0.8 eV, as often high as low. MgO's was about 3 eV too low, and that of an oxide of Al and Ti 1.5 eV too high. So a change in the barrier for electrons between insulators was no better than predicting none.", "caveats": ["By our own rule, a cell is partly crystallised if its cations' strongest Bragg peak is over half a perfect crystal's. Glassy ones have 0.15 to 0.4 of it, and some lie between.", "The hybrid's gaps of these glasses can miss those of real films by about 2 eV either way. Silica's is 9.9 eV against a measured 8.9 (Afanas'ev and Stesmans, 2000), and MgO's barriers on GaN are 2.3 eV for holes and 0.1 for electrons, against a measured 1.2 and 2.8 (Supardan and colleagues, 2019)."], "quench_ps": 13.8, "partly_crystallised": false, "strongest_bragg_peak_of_the_cations": 0.287, "barriers_ev": {"electrons": -0.115, "holes": 0.877}, "r2scan_gap_at_one_k_point_ev": 2.186, "largest_force_left_ev_angstrom": 0.073, "structure_from_learned_potential": {"lattice_angstrom": [[9.228, 5.328, 0.0], [-9.228, 5.328, 0.0], [0.0, 0.0, 43.319]], "sites_fractional": [["Si", 0.9984, 0.5003, 0.6323], ["Si", 0.1651, 0.8326, 0.6321], ["Si", 0.9962, 0.998, 0.6317], ["Si", 0.1673, 0.3357, 0.6316], ["Si", 0.3309, 0.6672, 0.6322], ["Si", 0.3289, 0.1639, 0.6334], ["Si", 0.4977, 0.5012, 0.634], ["Si", 0.665, 0.8323, 0.6329], ["Si", 0.5026, 0.0012, 0.6319], ["Si", 0.6636, 0.3332, 0.6342], ["Si", 0.8289, 0.6658, 0.6325], ["Si", 0.8329, 0.1661, 0.632], ["C", 0.1648, 0.6664, 0.6177], ["C", 0.3336, 0.0006, 0.6183], ["C", 0.1641, 0.1659, 0.6184], ["C", 0.3333, 0.5009, 0.618], ["C", 0.4995, 0.8332, 0.6182], ["C", 0.4964, 0.3328, 0.6197], ["C", 0.6634, 0.6653, 0.6184], ["C", 0.831, 0.9984, 0.6176], ["C", 0.6674, 0.1693, 0.6184], ["C", 0.8301, 0.4994, 0.6189], ["C", 0.997, 0.8319, 0.618], ["C", 0.9997, 0.3337, 0.6182], ["Si", 0.1663, 0.6666, 0.5744], ["Si", 0.3335, 0.0003, 0.5746], ["Si", 0.1664, 0.1665, 0.5745], ["Si", 0.3336, 0.5002, 0.5744], ["Si", 0.5, 0.8333, 0.5745], ["Si", 0.4993, 0.3332, 0.5752], ["Si", 0.6658, 0.6663, 0.5746], ["Si", 0.8327, 0.9994, 0.5743], ["Si", 0.6667, 0.1675, 0.5746], ["Si", 0.8325, 0.4998, 0.5748], ["Si", 0.9992, 0.8329, 0.5744], ["Si", 0.0, 0.3334, 0.5744], ["C", 0.1667, 0.5, 0.5601], ["C", 0.3333, 0.8333, 0.5601], ["C", 0.1667, 1.0, 0.5601], ["C", 0.3333, 0.3333, 0.5601], ["C", 0.5, 0.6667, 0.5601], ["C", 0.5, 0.1667, 0.5601], ["C", 0.6667, 0.5, 0.5601], ["C", 0.8333, 0.8333, 0.5601], ["C", 0.6667, 1.0, 0.5601], ["C", 0.8333, 0.3333, 0.5601], ["C", 0.0, 0.6667, 0.5601], ["C", 0.0, 0.1667, 0.5601], ["Si", 0.1667, 0.5, 0.5164], ["Si", 0.3333, 0.8333, 0.5164], ["Si", 0.1667, 1.0, 0.5164], ["Si", 0.3333, 0.3333, 0.5164], ["Si", 0.5, 0.6667, 0.5164], ["Si", 0.5, 0.1667, 0.5164], ["Si", 0.6667, 0.5, 0.5164], ["Si", 0.8333, 0.8333, 0.5164], ["Si", 0.6667, 1.0, 0.5164], ["Si", 0.8333, 0.3333, 0.5164], ["Si", 0.0, 0.6667, 0.5164], ["Si", 0.0, 0.1667, 0.5164], ["C", 0.1667, 0.6667, 0.5018], ["C", 0.3333, 0.0, 0.5018], ["C", 0.1667, 0.1667, 0.5018], ["C", 0.3333, 0.5, 0.5018], ["C", 0.5, 0.8333, 0.5018], ["C", 0.5, 0.3333, 0.5018], ["C", 0.6667, 0.6667, 0.5018], ["C", 0.8333, 0.0, 0.5018], ["C", 0.6667, 0.1667, 0.5018], ["C", 0.8333, 0.5, 0.5018], ["C", 0.0, 0.8333, 0.5018], ["C", 0.0, 0.3333, 0.5018], ["Si", 0.1667, 0.6667, 0.4582], ["Si", 0.3333, 0.0, 0.4582], ["Si", 0.1667, 0.1667, 0.4582], ["Si", 0.3333, 0.5, 0.4582], ["Si", 0.5, 0.8333, 0.4582], ["Si", 0.5, 0.3333, 0.4582], ["Si", 0.6667, 0.6667, 0.4582], ["Si", 0.8333, 0.0, 0.4582], ["Si", 0.6667, 0.1667, 0.4582], ["Si", 0.8333, 0.5, 0.4582], ["Si", 0.0, 0.8333, 0.4582], ["Si", 0.0, 0.3333, 0.4582], ["C", 1.0, 0.5, 0.4438], ["C", 0.1667, 0.8333, 0.4438], ["C", 0.0, 0.0, 0.4438], ["C", 0.1667, 0.3333, 0.4438], ["C", 0.3333, 0.6667, 0.4438], ["C", 0.3333, 0.1667, 0.4438], ["C", 0.5, 0.5, 0.4438], ["C", 0.6667, 0.8333, 0.4438], ["C", 0.5, 1.0, 0.4438], ["C", 0.6667, 0.3333, 0.4438], ["C", 0.8333, 0.6667, 0.4438], ["C", 0.8333, 0.1667, 0.4438], ["Si", 1.0, 0.5, 0.4001], ["Si", 0.1667, 0.8333, 0.4001], ["Si", 0.0, 0.0, 0.4001], ["Si", 0.1667, 0.3333, 0.4001], ["Si", 0.3333, 0.6667, 0.4001], ["Si", 0.3333, 0.1667, 0.4001], ["Si", 0.5, 0.5, 0.4001], ["Si", 0.6667, 0.8333, 0.4001], ["Si", 0.5, 1.0, 0.4001], ["Si", 0.6667, 0.3333, 0.4001], ["Si", 0.8333, 0.6667, 0.4001], ["Si", 0.8333, 0.1667, 0.4001], ["C", 0.1667, 0.6667, 0.3856], ["C", 0.3333, 0.0, 0.3856], ["C", 0.1667, 0.1667, 0.3856], ["C", 0.3333, 0.5, 0.3856], ["C", 0.5, 0.8333, 0.3856], ["C", 0.5, 0.3333, 0.3856], ["C", 0.6667, 0.6667, 0.3856], ["C", 0.8333, 0.0, 0.3856], ["C", 0.6667, 0.1667, 0.3856], ["C", 0.8333, 0.5, 0.3856], ["C", 0.0, 0.8333, 0.3856], ["C", 0.0, 0.3333, 0.3856], ["H", 0.1667, 0.6667, 0.3609], ["H", 0.3333, 0.0, 0.3609], ["H", 0.1667, 0.1667, 0.3609], ["H", 0.3333, 0.5, 0.3609], ["H", 0.5, 0.8333, 0.3609], ["H", 0.5, 0.3333, 0.3609], ["H", 0.6667, 0.6667, 0.3609], ["H", 0.8333, 0.0, 0.3609], ["H", 0.6667, 0.1667, 0.3609], ["H", 0.8333, 0.5, 0.3609], ["H", 0.0, 0.8333, 0.3609], ["H", 0.0, 0.3333, 0.3609], ["Si", 0.9972, 0.5021, 0.9977], ["Si", 0.1613, 0.8278, 0.001], ["Si", 0.9999, 0.0011, 0.9998], ["Si", 0.1696, 0.3305, 0.9979], ["Si", 0.3308, 0.6638, 0.9989], ["Si", 0.3291, 0.1636, 0.0009], ["Si", 0.5016, 0.5022, 0.9972], ["Si", 0.6669, 0.8332, 0.0003], ["Si", 0.4946, 0.9958, 0.0004], ["Si", 0.6652, 0.3327, 0.0078], ["Si", 0.831, 0.6699, 0.9984], ["Si", 0.8346, 0.1638, 0.998], ["C", 0.164, 0.6638, 0.0147], ["C", 0.33, 0.9975, 0.0146], ["C", 0.1662, 0.166, 0.0151], ["C", 0.3344, 0.4982, 0.0134], ["C", 0.4979, 0.8321, 0.0144], ["C", 0.4975, 0.3326, 0.0139], ["C", 0.6655, 0.6652, 0.0142], ["C", 0.8335, 0.0006, 0.0148], ["C", 0.666, 0.1646, 0.0134], ["C", 0.8313, 0.5017, 0.0138], ["C", 0.9969, 0.8321, 0.0143], ["C", 0.0, 0.3336, 0.0122], ["Si", 0.1664, 0.6657, 0.0579], ["Si", 0.3322, 0.9989, 0.0583], ["Si", 0.1661, 0.1667, 0.0582], ["Si", 0.3336, 0.4999, 0.0573], ["Si", 0.499, 0.8325, 0.0579], ["Si", 0.499, 0.3339, 0.0587], ["Si", 0.6663, 0.6666, 0.0577], ["Si", 0.834, 0.0004, 0.058], ["Si", 0.667, 0.1656, 0.0586], ["Si", 0.8339, 0.5013, 0.0585], ["Si", 0.9989, 0.8332, 0.0579], ["Si", 0.0008, 0.3335, 0.0568], ["C", 0.1667, 0.5, 0.0725], ["C", 0.3333, 0.8333, 0.0725], ["C", 0.1667, 1.0, 0.0725], ["C", 0.3333, 0.3333, 0.0725], ["C", 0.5, 0.6667, 0.0725], ["C", 0.5, 0.1667, 0.0725], ["C", 0.6667, 0.5, 0.0725], ["C", 0.8333, 0.8333, 0.0725], ["C", 0.6667, 1.0, 0.0725], ["C", 0.8333, 0.3333, 0.0725], ["C", 0.0, 0.6667, 0.0725], ["C", 0.0, 0.1667, 0.0725], ["Si", 0.1667, 0.5, 0.1162], ["Si", 0.3333, 0.8333, 0.1162], ["Si", 0.1667, 1.0, 0.1162], ["Si", 0.3333, 0.3333, 0.1162], ["Si", 0.5, 0.6667, 0.1162], ["Si", 0.5, 0.1667, 0.1162], ["Si", 0.6667, 0.5, 0.1162], ["Si", 0.8333, 0.8333, 0.1162], ["Si", 0.6667, 1.0, 0.1162], ["Si", 0.8333, 0.3333, 0.1162], ["Si", 0.0, 0.6667, 0.1162], ["Si", 0.0, 0.1667, 0.1162], ["C", 0.1667, 0.6667, 0.1308], ["C", 0.3333, 0.0, 0.1308], ["C", 0.1667, 0.1667, 0.1308], ["C", 0.3333, 0.5, 0.1308], ["C", 0.5, 0.8333, 0.1308], ["C", 0.5, 0.3333, 0.1308], ["C", 0.6667, 0.6667, 0.1308], ["C", 0.8333, 0.0, 0.1308], ["C", 0.6667, 0.1667, 0.1308], ["C", 0.8333, 0.5, 0.1308], ["C", 0.0, 0.8333, 0.1308], ["C", 0.0, 0.3333, 0.1308], ["Si", 0.1667, 0.6667, 0.1744], ["Si", 0.3333, 0.0, 0.1744], ["Si", 0.1667, 0.1667, 0.1744], ["Si", 0.3333, 0.5, 0.1744], ["Si", 0.5, 0.8333, 0.1744], ["Si", 0.5, 0.3333, 0.1744], ["Si", 0.6667, 0.6667, 0.1744], ["Si", 0.8333, 0.0, 0.1744], ["Si", 0.6667, 0.1667, 0.1744], ["Si", 0.8333, 0.5, 0.1744], ["Si", 0.0, 0.8333, 0.1744], ["Si", 0.0, 0.3333, 0.1744], ["C", 1.0, 0.5, 0.1888], ["C", 0.1667, 0.8333, 0.1888], ["C", 0.0, 0.0, 0.1888], ["C", 0.1667, 0.3333, 0.1888], ["C", 0.3333, 0.6667, 0.1888], ["C", 0.3333, 0.1667, 0.1888], ["C", 0.5, 0.5, 0.1888], ["C", 0.6667, 0.8333, 0.1888], ["C", 0.5, 1.0, 0.1888], ["C", 0.6667, 0.3333, 0.1888], ["C", 0.8333, 0.6667, 0.1888], ["C", 0.8333, 0.1667, 0.1888], ["Si", 1.0, 0.5, 0.2325], ["Si", 0.1667, 0.8333, 0.2325], ["Si", 0.0, 0.0, 0.2325], ["Si", 0.1667, 0.3333, 0.2325], ["Si", 0.3333, 0.6667, 0.2325], ["Si", 0.3333, 0.1667, 0.2325], ["Si", 0.5, 0.5, 0.2325], ["Si", 0.6667, 0.8333, 0.2325], ["Si", 0.5, 1.0, 0.2325], ["Si", 0.6667, 0.3333, 0.2325], ["Si", 0.8333, 0.6667, 0.2325], ["Si", 0.8333, 0.1667, 0.2325], ["C", 0.1667, 0.6667, 0.2471], ["C", 0.3333, 0.0, 0.2471], ["C", 0.1667, 0.1667, 0.2471], ["C", 0.3333, 0.5, 0.2471], ["C", 0.5, 0.8333, 0.2471], ["C", 0.5, 0.3333, 0.2471], ["C", 0.6667, 0.6667, 0.2471], ["C", 0.8333, 0.0, 0.2471], ["C", 0.6667, 0.1667, 0.2471], ["C", 0.8333, 0.5, 0.2471], ["C", 0.0, 0.8333, 0.2471], ["C", 0.0, 0.3333, 0.2471], ["H", 0.1667, 0.6667, 0.2718], ["H", 0.3333, 0.0, 0.2718], ["H", 0.1667, 0.1667, 0.2718], ["H", 0.3333, 0.5, 0.2718], ["H", 0.5, 0.8333, 0.2718], ["H", 0.5, 0.3333, 0.2718], ["H", 0.6667, 0.6667, 0.2718], ["H", 0.8333, 0.0, 0.2718], ["H", 0.6667, 0.1667, 0.2718], ["H", 0.8333, 0.5, 0.2718], ["H", 0.0, 0.8333, 0.2718], ["H", 0.0, 0.3333, 0.2718], ["O", 0.1478, 0.6524, 0.7963], ["O", 0.4721, 0.9891, 0.8436], ["Zr", 0.8669, 0.3086, 0.8791], ["Zr", 0.9476, 0.9655, 0.7618], ["Ti", 0.3693, 0.7212, 0.895], ["O", 0.1463, 0.0007, 0.7266], ["O", 0.1301, 0.1276, 0.7837], ["Zr", 0.3441, 0.4764, 0.8582], ["O", 0.8244, 0.8382, 0.7219], ["O", 0.4435, 0.1828, 0.9109], ["O", 0.8597, 0.0027, 0.9106], ["O", 0.3149, 0.5155, 0.9049], ["O", 0.4598, 0.7974, 0.7946], ["O", 0.9936, 0.9969, 0.6704], ["O", 0.6633, 0.0079, 0.7389], ["O", 0.9725, 0.6644, 0.7271], ["Zr", 0.6664, 0.492, 0.7848], ["N", 0.176, 0.3204, 0.958], ["O", 0.9982, 0.3209, 0.7918], ["O", 0.9718, 0.4609, 0.846], ["Zr", 0.9801, 0.6667, 0.926], ["N", 0.5782, 0.7976, 0.9015], ["N", 0.687, 0.1096, 0.8923], ["Zr", 0.804, 0.2041, 0.7683], ["O", 0.6315, 0.2857, 0.8555], ["O", 0.1731, 0.17, 0.9059], ["N", 0.7193, 0.8043, 0.8361], ["Zr", 0.7674, 0.9616, 0.8686], ["O", 0.4787, 0.2956, 0.791], ["O", 0.7834, 0.5852, 0.8292], ["Zr", 0.4699, 0.9367, 0.7639], ["O", 0.9674, 0.1223, 0.7249], ["O", 0.3314, 0.1209, 0.8506], ["Zr", 0.3457, 0.9736, 0.6966], ["O", 0.822, 0.4264, 0.7839], ["Ti", 0.9135, 0.7999, 0.829], ["Ti", 0.9918, 0.4815, 0.8059], ["N", 0.0993, 0.8266, 0.8455], ["N", 0.9896, 0.5197, 0.9589], ["O", 0.9491, 0.8154, 0.7884], ["O", 0.1537, 0.4885, 0.7279], ["O", 0.8631, 0.1599, 0.8446], ["O", 0.3184, 0.6523, 0.9617], ["O", 0.3262, 0.659, 0.6696], ["Zr", 0.7001, 0.498, 0.8712], ["O", 0.6575, 0.6722, 0.7768], ["N", 0.333, 0.9969, 0.7904], ["Zr", 0.9817, 0.4913, 0.7146], ["O", 0.6708, 0.8343, 0.6709], ["O", 0.46, 0.1416, 0.7301], ["O", 0.2983, 0.3063, 0.7288], ["Zr", 0.1441, 0.4883, 0.937], ["O", 0.1705, 0.3146, 0.8396], ["Ti", 0.1503, 0.9984, 0.8678], ["Zr", 0.6512, 0.6827, 0.9311], ["O", 0.822, 0.1456, 0.9604], ["N", 0.6486, 0.4658, 0.7345], ["N", 0.7993, 0.3005, 0.7265], ["Zr", 0.6443, 0.978, 0.9333], ["N", 0.1621, 0.8346, 0.6714], ["O", 0.3109, 0.1496, 0.6717], ["O", 0.0064, 0.3075, 0.9088], ["O", 0.8206, 0.6709, 0.671], ["O", 0.6177, 0.1315, 0.7897], ["Zr", 0.999, 0.8145, 0.6983], ["O", 0.4977, 0.6531, 0.7247], ["O", 0.995, 0.4962, 0.6696], ["N", 0.6676, 0.8328, 0.9616], ["O", 0.1567, 0.8278, 0.9631], ["O", 0.8341, 0.6766, 0.9602], ["Zr", 0.3038, 0.9882, 0.9344], ["O", 0.3324, 0.1641, 0.9629], ["O", 0.802, 0.6806, 0.8997], ["O", 0.4977, 0.5131, 0.6725], ["Ti", 0.0249, 0.1457, 0.9315], ["N", 0.342, 0.6727, 0.8538], ["Zr", 0.6534, 0.6283, 0.7084], ["Ti", 0.5212, 0.1101, 0.8802], ["O", 0.8522, 0.0442, 0.7868], ["O", 0.1587, 0.6535, 0.9086], ["Ti", 0.0156, 0.1649, 0.8214], ["Zr", 0.3668, 0.3329, 0.9282], ["Zr", 0.3123, 0.1656, 0.762], ["O", 0.3393, 0.8431, 0.7284], ["O", 0.8362, 0.4662, 0.8997], ["Ti", 0.6351, 0.3057, 0.7144], ["O", 0.4089, 0.9211, 0.9048], ["N", 0.5104, 0.494, 0.9575], ["O", 0.0109, 0.0163, 0.9624], ["O", 0.4898, 0.9978, 0.9623], ["Ti", 0.4654, 0.1322, 0.8176], ["Zr", 0.1512, 0.1747, 0.6992], ["Zr", 0.2682, 0.8011, 0.8272], ["O", 0.1255, 0.897, 0.9073], ["Ti", 0.5703, 0.7113, 0.8093], ["O", 0.6551, 0.3342, 0.672], ["Zr", 0.7726, 0.0033, 0.7014], ["Zr", 0.3206, 0.5281, 0.7024], ["N", 0.9909, 0.0036, 0.8475], ["O", 0.1802, 0.3402, 0.6702], ["O", 0.5027, 0.4536, 0.8881], ["O", 0.5087, 0.0032, 0.6699], ["O", 0.4884, 0.5218, 0.824], ["O", 0.8312, 0.1545, 0.6694]]}, "structure_after_r2scan": {"lattice_angstrom": [[9.228, 5.328, 0.0], [-9.228, 5.328, 0.0], [0.0, 0.0, 43.319]], "sites_fractional": [["Si", 0.9989, 0.5, 0.6323], ["Si", 0.1664, 0.8326, 0.6325], ["Si", 0.9969, 0.9984, 0.6318], ["Si", 0.168, 0.3361, 0.6316], ["Si", 0.3314, 0.6668, 0.6324], ["Si", 0.3308, 0.1642, 0.6332], ["Si", 0.4987, 0.5012, 0.6339], ["Si", 0.6659, 0.8326, 0.633], ["Si", 0.5031, 0.0012, 0.6319], ["Si", 0.6651, 0.3339, 0.6342], ["Si", 0.8304, 0.666, 0.6325], ["Si", 0.8334, 0.1663, 0.6321], ["C", 0.1655, 0.6662, 0.6178], ["C", 0.3344, 0.0005, 0.6182], ["C", 0.1652, 0.1663, 0.6185], ["C", 0.3341, 0.5011, 0.618], ["C", 0.5, 0.833, 0.6184], ["C", 0.4978, 0.3332, 0.6197], ["C", 0.6647, 0.6657, 0.6185], ["C", 0.8317, 0.9988, 0.6177], ["C", 0.6679, 0.1694, 0.6184], ["C", 0.8312, 0.4998, 0.6188], ["C", 0.9982, 0.8325, 0.6182], ["C", 0.0003, 0.3336, 0.6182], ["Si", 0.1664, 0.6666, 0.5745], ["Si", 0.3336, 0.0001, 0.5746], ["Si", 0.1664, 0.1665, 0.5746], ["Si", 0.3338, 0.5002, 0.5745], ["Si", 0.5, 0.8331, 0.5747], ["Si", 0.4995, 0.3333, 0.5752], ["Si", 0.666, 0.6663, 0.5747], ["Si", 0.8328, 0.9994, 0.5744], ["Si", 0.6669, 0.1675, 0.5747], ["Si", 0.8326, 0.4998, 0.5749], ["Si", 0.9994, 0.8329, 0.5745], ["Si", 0.0001, 0.3333, 0.5745], ["C", 0.1667, 0.5, 0.5601], ["C", 0.3333, 0.8333, 0.5601], ["C", 0.1667, 1.0, 0.5601], ["C", 0.3333, 0.3333, 0.5601], ["C", 0.5, 0.6667, 0.5601], ["C", 0.5, 0.1667, 0.5601], ["C", 0.6667, 0.5, 0.5601], ["C", 0.8333, 0.8333, 0.5601], ["C", 0.6667, 1.0, 0.5601], ["C", 0.8333, 0.3333, 0.5601], ["C", 0.0, 0.6667, 0.5601], ["C", 0.0, 0.1667, 0.5601], ["Si", 0.1667, 0.5, 0.5164], ["Si", 0.3333, 0.8333, 0.5164], ["Si", 0.1667, 1.0, 0.5164], ["Si", 0.3333, 0.3333, 0.5164], ["Si", 0.5, 0.6667, 0.5164], ["Si", 0.5, 0.1667, 0.5164], ["Si", 0.6667, 0.5, 0.5164], ["Si", 0.8333, 0.8333, 0.5164], ["Si", 0.6667, 1.0, 0.5164], ["Si", 0.8333, 0.3333, 0.5164], ["Si", 0.0, 0.6667, 0.5164], ["Si", 0.0, 0.1667, 0.5164], ["C", 0.1667, 0.6667, 0.5018], ["C", 0.3333, 0.0, 0.5018], ["C", 0.1667, 0.1667, 0.5018], ["C", 0.3333, 0.5, 0.5018], ["C", 0.5, 0.8333, 0.5018], ["C", 0.5, 0.3333, 0.5018], ["C", 0.6667, 0.6667, 0.5018], ["C", 0.8333, 0.0, 0.5018], ["C", 0.6667, 0.1667, 0.5018], ["C", 0.8333, 0.5, 0.5018], ["C", 0.0, 0.8333, 0.5018], ["C", 0.0, 0.3333, 0.5018], ["Si", 0.1667, 0.6667, 0.4582], ["Si", 0.3333, 0.0, 0.4582], ["Si", 0.1667, 0.1667, 0.4582], ["Si", 0.3333, 0.5, 0.4582], ["Si", 0.5, 0.8333, 0.4582], ["Si", 0.5, 0.3333, 0.4582], ["Si", 0.6667, 0.6667, 0.4582], ["Si", 0.8333, 0.0, 0.4582], ["Si", 0.6667, 0.1667, 0.4582], ["Si", 0.8333, 0.5, 0.4582], ["Si", 0.0, 0.8333, 0.4582], ["Si", 0.0, 0.3333, 0.4582], ["C", 1.0, 0.5, 0.4438], ["C", 0.1667, 0.8333, 0.4438], ["C", 0.0, 0.0, 0.4438], ["C", 0.1667, 0.3333, 0.4438], ["C", 0.3333, 0.6667, 0.4438], ["C", 0.3333, 0.1667, 0.4438], ["C", 0.5, 0.5, 0.4438], ["C", 0.6667, 0.8333, 0.4438], ["C", 0.5, 1.0, 0.4438], ["C", 0.6667, 0.3333, 0.4438], ["C", 0.8333, 0.6667, 0.4438], ["C", 0.8333, 0.1667, 0.4438], ["Si", 1.0, 0.5, 0.4001], ["Si", 0.1667, 0.8333, 0.4001], ["Si", 0.0, 0.0, 0.4001], ["Si", 0.1667, 0.3333, 0.4001], ["Si", 0.3333, 0.6667, 0.4001], ["Si", 0.3333, 0.1667, 0.4001], ["Si", 0.5, 0.5, 0.4001], ["Si", 0.6667, 0.8333, 0.4001], ["Si", 0.5, 1.0, 0.4001], ["Si", 0.6667, 0.3333, 0.4001], ["Si", 0.8333, 0.6667, 0.4001], ["Si", 0.8333, 0.1667, 0.4001], ["C", 0.1667, 0.6667, 0.3856], ["C", 0.3333, 0.0, 0.3856], ["C", 0.1667, 0.1667, 0.3856], ["C", 0.3333, 0.5, 0.3856], ["C", 0.5, 0.8333, 0.3856], ["C", 0.5, 0.3333, 0.3856], ["C", 0.6667, 0.6667, 0.3856], ["C", 0.8333, 0.0, 0.3856], ["C", 0.6667, 0.1667, 0.3856], ["C", 0.8333, 0.5, 0.3856], ["C", 0.0, 0.8333, 0.3856], ["C", 0.0, 0.3333, 0.3856], ["H", 0.1667, 0.6667, 0.3609], ["H", 0.3333, 0.0, 0.3609], ["H", 0.1667, 0.1667, 0.3609], ["H", 0.3333, 0.5, 0.3609], ["H", 0.5, 0.8333, 0.3609], ["H", 0.5, 0.3333, 0.3609], ["H", 0.6667, 0.6667, 0.3609], ["H", 0.8333, 0.0, 0.3609], ["H", 0.6667, 0.1667, 0.3609], ["H", 0.8333, 0.5, 0.3609], ["H", 0.0, 0.8333, 0.3609], ["H", 0.0, 0.3333, 0.3609], ["Si", 0.9997, 0.5034, 0.9974], ["Si", 0.1635, 0.8294, 0.0008], ["Si", 0.0022, 0.0032, 0.9995], ["Si", 0.1716, 0.3322, 0.998], ["Si", 0.3329, 0.6651, 0.9995], ["Si", 0.3314, 0.1635, 0.0011], ["Si", 0.5031, 0.5026, 0.9982], ["Si", 0.6685, 0.8337, 0.0002], ["Si", 0.4978, 0.9968, 0.0007], ["Si", 0.6668, 0.3336, 0.0074], ["Si", 0.8331, 0.6706, 0.9984], ["Si", 0.8359, 0.1647, 0.9983], ["C", 0.1659, 0.6655, 0.0147], ["C", 0.3322, 0.9978, 0.0147], ["C", 0.1685, 0.1671, 0.015], ["C", 0.3357, 0.4995, 0.0139], ["C", 0.5, 0.8328, 0.0146], ["C", 0.499, 0.3326, 0.0144], ["C", 0.6678, 0.6662, 0.0144], ["C", 0.8352, 0.0012, 0.0147], ["C", 0.6677, 0.1659, 0.0138], ["C", 0.8332, 0.5024, 0.0136], ["C", 0.9991, 0.8338, 0.014], ["C", 0.0015, 0.3346, 0.0121], ["Si", 0.1666, 0.6659, 0.0578], ["Si", 0.3324, 0.9987, 0.0582], ["Si", 0.1665, 0.1667, 0.058], ["Si", 0.3338, 0.5, 0.0574], ["Si", 0.4993, 0.8325, 0.0579], ["Si", 0.4992, 0.3336, 0.0587], ["Si", 0.6668, 0.6668, 0.0577], ["Si", 0.8342, 0.0004, 0.0578], ["Si", 0.6671, 0.166, 0.0586], ["Si", 0.834, 0.5012, 0.0584], ["Si", 0.9991, 0.8335, 0.0577], ["Si", 0.0011, 0.3337, 0.0567], ["C", 0.1667, 0.5, 0.0725], ["C", 0.3333, 0.8333, 0.0725], ["C", 0.1667, 1.0, 0.0725], ["C", 0.3333, 0.3333, 0.0725], ["C", 0.5, 0.6667, 0.0725], ["C", 0.5, 0.1667, 0.0725], ["C", 0.6667, 0.5, 0.0725], ["C", 0.8333, 0.8333, 0.0725], ["C", 0.6667, 1.0, 0.0725], ["C", 0.8333, 0.3333, 0.0725], ["C", 0.0, 0.6667, 0.0725], ["C", 0.0, 0.1667, 0.0725], ["Si", 0.1667, 0.5, 0.1162], ["Si", 0.3333, 0.8333, 0.1162], ["Si", 0.1667, 1.0, 0.1162], ["Si", 0.3333, 0.3333, 0.1162], ["Si", 0.5, 0.6667, 0.1162], ["Si", 0.5, 0.1667, 0.1162], ["Si", 0.6667, 0.5, 0.1162], ["Si", 0.8333, 0.8333, 0.1162], ["Si", 0.6667, 1.0, 0.1162], ["Si", 0.8333, 0.3333, 0.1162], ["Si", 0.0, 0.6667, 0.1162], ["Si", 0.0, 0.1667, 0.1162], ["C", 0.1667, 0.6667, 0.1308], ["C", 0.3333, 0.0, 0.1308], ["C", 0.1667, 0.1667, 0.1308], ["C", 0.3333, 0.5, 0.1308], ["C", 0.5, 0.8333, 0.1308], ["C", 0.5, 0.3333, 0.1308], ["C", 0.6667, 0.6667, 0.1308], ["C", 0.8333, 0.0, 0.1308], ["C", 0.6667, 0.1667, 0.1308], ["C", 0.8333, 0.5, 0.1308], ["C", 0.0, 0.8333, 0.1308], ["C", 0.0, 0.3333, 0.1308], ["Si", 0.1667, 0.6667, 0.1744], ["Si", 0.3333, 0.0, 0.1744], ["Si", 0.1667, 0.1667, 0.1744], ["Si", 0.3333, 0.5, 0.1744], ["Si", 0.5, 0.8333, 0.1744], ["Si", 0.5, 0.3333, 0.1744], ["Si", 0.6667, 0.6667, 0.1744], ["Si", 0.8333, 0.0, 0.1744], ["Si", 0.6667, 0.1667, 0.1744], ["Si", 0.8333, 0.5, 0.1744], ["Si", 0.0, 0.8333, 0.1744], ["Si", 0.0, 0.3333, 0.1744], ["C", 1.0, 0.5, 0.1888], ["C", 0.1667, 0.8333, 0.1888], ["C", 0.0, 0.0, 0.1888], ["C", 0.1667, 0.3333, 0.1888], ["C", 0.3333, 0.6667, 0.1888], ["C", 0.3333, 0.1667, 0.1888], ["C", 0.5, 0.5, 0.1888], ["C", 0.6667, 0.8333, 0.1888], ["C", 0.5, 1.0, 0.1888], ["C", 0.6667, 0.3333, 0.1888], ["C", 0.8333, 0.6667, 0.1888], ["C", 0.8333, 0.1667, 0.1888], ["Si", 1.0, 0.5, 0.2325], ["Si", 0.1667, 0.8333, 0.2325], ["Si", 0.0, 0.0, 0.2325], ["Si", 0.1667, 0.3333, 0.2325], ["Si", 0.3333, 0.6667, 0.2325], ["Si", 0.3333, 0.1667, 0.2325], ["Si", 0.5, 0.5, 0.2325], ["Si", 0.6667, 0.8333, 0.2325], ["Si", 0.5, 1.0, 0.2325], ["Si", 0.6667, 0.3333, 0.2325], ["Si", 0.8333, 0.6667, 0.2325], ["Si", 0.8333, 0.1667, 0.2325], ["C", 0.1667, 0.6667, 0.2471], ["C", 0.3333, 0.0, 0.2471], ["C", 0.1667, 0.1667, 0.2471], ["C", 0.3333, 0.5, 0.2471], ["C", 0.5, 0.8333, 0.2471], ["C", 0.5, 0.3333, 0.2471], ["C", 0.6667, 0.6667, 0.2471], ["C", 0.8333, 0.0, 0.2471], ["C", 0.6667, 0.1667, 0.2471], ["C", 0.8333, 0.5, 0.2471], ["C", 0.0, 0.8333, 0.2471], ["C", 0.0, 0.3333, 0.2471], ["H", 0.1667, 0.6667, 0.2718], ["H", 0.3333, 0.0, 0.2718], ["H", 0.1667, 0.1667, 0.2718], ["H", 0.3333, 0.5, 0.2718], ["H", 0.5, 0.8333, 0.2718], ["H", 0.5, 0.3333, 0.2718], ["H", 0.6667, 0.6667, 0.2718], ["H", 0.8333, 0.0, 0.2718], ["H", 0.6667, 0.1667, 0.2718], ["H", 0.8333, 0.5, 0.2718], ["H", 0.0, 0.8333, 0.2718], ["H", 0.0, 0.3333, 0.2718], ["O", 0.1577, 0.6548, 0.7949], ["O", 0.4771, 0.9922, 0.8438], ["Zr", 0.8725, 0.318, 0.8782], ["Zr", 0.9563, 0.9725, 0.7613], ["Ti", 0.3896, 0.7246, 0.8933], ["O", 0.1545, 0.0028, 0.7258], ["O", 0.1405, 0.1297, 0.7832], ["Zr", 0.3548, 0.4649, 0.8603], ["O", 0.8282, 0.8372, 0.7223], ["O", 0.448, 0.1773, 0.911], ["O", 0.8666, 0.0069, 0.9115], ["O", 0.3256, 0.5237, 0.9048], ["O", 0.4677, 0.8041, 0.7958], ["O", 0.9938, 0.9972, 0.6705], ["O", 0.6746, 0.0109, 0.7392], ["O", 0.9814, 0.667, 0.7275], ["Zr", 0.6716, 0.4968, 0.786], ["N", 0.1799, 0.325, 0.9582], ["O", 0.0074, 0.3264, 0.7917], ["O", 0.996, 0.4687, 0.8459], ["Zr", 0.9888, 0.6726, 0.9256], ["N", 0.5895, 0.7986, 0.9011], ["N", 0.6983, 0.1123, 0.892], ["Zr", 0.8111, 0.2096, 0.7689], ["O", 0.6533, 0.2969, 0.8583], ["O", 0.1837, 0.1846, 0.9056], ["N", 0.7301, 0.8092, 0.8365], ["Zr", 0.7857, 0.9716, 0.8688], ["O", 0.485, 0.2971, 0.7909], ["O", 0.8054, 0.5939, 0.8291], ["Zr", 0.4808, 0.9385, 0.7634], ["O", 0.9747, 0.1237, 0.7244], ["O", 0.3451, 0.1343, 0.8499], ["Zr", 0.3478, 0.9729, 0.6968], ["O", 0.8255, 0.4239, 0.7851], ["Ti", 0.9275, 0.8048, 0.8282], ["Ti", 0.0003, 0.4858, 0.8056], ["N", 0.1173, 0.8356, 0.8436], ["N", 0.9966, 0.5235, 0.9585], ["O", 0.947, 0.8155, 0.7873], ["O", 0.1576, 0.4861, 0.7279], ["O", 0.8787, 0.1676, 0.8448], ["O", 0.3221, 0.6545, 0.9623], ["O", 0.327, 0.6588, 0.6699], ["Zr", 0.7062, 0.5104, 0.8705], ["O", 0.638, 0.6603, 0.7809], ["N", 0.3405, 0.9977, 0.7896], ["Zr", 0.988, 0.4931, 0.7145], ["O", 0.6736, 0.8345, 0.671], ["O", 0.4676, 0.1427, 0.73], ["O", 0.3038, 0.3086, 0.7279], ["Zr", 0.1526, 0.496, 0.9363], ["O", 0.1868, 0.3174, 0.8376], ["Ti", 0.1645, 0.0034, 0.8665], ["Zr", 0.656, 0.6791, 0.932], ["O", 0.8221, 0.1474, 0.9608], ["N", 0.6544, 0.4707, 0.735], ["N", 0.8041, 0.3043, 0.727], ["Zr", 0.6537, 0.9816, 0.9335], ["N", 0.1647, 0.8352, 0.6717], ["O", 0.3149, 0.1504, 0.6715], ["O", 0.0091, 0.3126, 0.9092], ["O", 0.8252, 0.6718, 0.671], ["O", 0.6245, 0.1307, 0.7905], ["Zr", 0.002, 0.8136, 0.6986], ["O", 0.5028, 0.6541, 0.7246], ["O", 0.9953, 0.496, 0.6696], ["N", 0.6686, 0.8313, 0.9614], ["O", 0.1606, 0.8311, 0.9628], ["O", 0.8359, 0.676, 0.9601], ["Zr", 0.3145, 0.9835, 0.934], ["O", 0.3382, 0.1616, 0.9631], ["O", 0.8096, 0.6889, 0.8993], ["O", 0.4989, 0.5126, 0.6723], ["Ti", 0.0341, 0.155, 0.9314], ["N", 0.3712, 0.6691, 0.8512], ["Zr", 0.6568, 0.6296, 0.7075], ["Ti", 0.5332, 0.114, 0.8798], ["O", 0.8642, 0.0517, 0.787], ["O", 0.1691, 0.6617, 0.9082], ["Ti", 0.0274, 0.1699, 0.8207], ["Zr", 0.375, 0.3278, 0.93], ["Zr", 0.3228, 0.173, 0.7609], ["O", 0.3473, 0.8442, 0.7283], ["O", 0.8514, 0.4817, 0.8984], ["Ti", 0.6407, 0.3095, 0.7144], ["O", 0.4243, 0.9215, 0.9049], ["N", 0.5142, 0.4936, 0.9588], ["O", 0.0153, 0.022, 0.9623], ["O", 0.4974, 0.9987, 0.9626], ["Ti", 0.4685, 0.1307, 0.8165], ["Zr", 0.1568, 0.1755, 0.6981], ["Zr", 0.2836, 0.7971, 0.8255], ["O", 0.1383, 0.9053, 0.9063], ["Ti", 0.5658, 0.7066, 0.8152], ["O", 0.659, 0.3378, 0.672], ["Zr", 0.7793, 0.0049, 0.701], ["Zr", 0.3252, 0.5286, 0.7024], ["N", 0.0023, 0.0078, 0.8473], ["O", 0.1816, 0.3408, 0.6702], ["O", 0.5142, 0.4543, 0.8928], ["O", 0.509, 0.004, 0.6698], ["O", 0.5228, 0.5169, 0.832], ["O", 0.8329, 0.1561, 0.6695]]}, "definitions": "The barrier for holes is the channel's valence edge less the insulator's, and that for electrons is the insulator's conduction edge less the channel's. By our own rule, the glass's valence edge passes over one filled level for every 20 anions, which in oxides usually puts it 0.2 to 0.7 eV under the highest, and with nitrogen can put it further. Its conduction edge passes over up to as many empty levels that are spread over fewer than ten atoms.", "run_times": ["r²SCAN and HSE06 on the channel's crystal (8 atoms): 8 s on 16 vCPUs (Intel Xeon).", "melt, quench and vibrations of the glass with PET-MAD, 6 runs (104 atoms): 1,707 to 2,319 s each on 4 vCPUs (AMD EPYC).", "r²SCAN relaxation of the glass in the DFT code, 6 runs (104 atoms): 176 to 435 s each on 16 vCPUs (AMD EPYC, Intel Xeon).", "levels of the glass in the DFT code, once with HSE06 and twice with dielectric-dependent PBE0, 6 runs (104 atoms): 239 to 404 s each on 16 vCPUs (AMD EPYC, Intel Xeon).", "melt and quench of the insulator on the channel with PET-MAD, 10 runs (272 atoms): 849 to 2,613 s each on 16 vCPUs (AMD EPYC, Intel Xeon).", "r²SCAN relaxation of the stack in the DFT code, 10 runs (368 atoms): 229 to 447 s each on 16 vCPUs (Intel Xeon)."]}